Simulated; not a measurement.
{"formula": "CsCr3V2Se8", "space_group": "C2/m", "property": "altermagnetism and spin splitting", "method": {"name": "r²SCAN", "program": "dft", "known_error": "Its classing of a given order agreed with a second analysis for all 137 antiferromagnets in our tests, so it is as sure as the calculated order and structure."}, "notes": ["These values belong to the calculated collinear order, which may well not be the real one, and another order would have others.", "The remaining notes are on the crystal's structure and ground state.", "r²SCAN can choose the wrong magnetic order, or give one to a crystal that really has none."], "caution": "The crystal's structure or ground state is in some doubt; see the notes after the results.", "structure": {"cell": {"a": 19.127, "b": 3.71, "c": 9.047, "beta": 105.6}, "sites": [["Cs", "2a", 0, 0, 0], ["Cr", "2d", 0, 0.5, 0.5], ["Cr", "4i", 0.1614, 0, 0.4882], ["V", "4i", 0.2122, 0, 0.8526], ["Se", "4i", 0.0764, 0, 0.6547], ["Se", "4i", 0.2593, 0, 0.3364], ["Se", "4i", 0.3359, 0, 0.012], ["Se", "4i", 0.4108, 0, 0.6637]], "relaxed_in": "r²SCAN", "starting_structure": "a calculated one, made by putting other elements into a structure from the Materials Project or the Crystallography Open Database and relaxing it with the learned potential PET-OMat"}, "values": {"is_altermagnet": false, "largest_spin_moment_within_a_sphere_μB": 2.93}, "ground_state": {"method": "r²SCAN", "program": "dft", "energy_above_hull_meV_per_atom": 0, "magnetic_order": "antiferromagnetic", "kind_of_order_is_decided_in_this_method": false}, "notes_on_the_results": {"notes": ["In the calculated order, spins are opposed in all of the Cr2–V pairs at 3.18 Å and in none of the V–V pairs at 3.25 Å. An element's sites are numbered as they come in the structure. The real crystal's pattern can be another.", "It isn't an altermagnet, since a translation takes one spin's atoms to the other's, which makes the two spins' bands the same at every k-point. None of the orders that were searched is one.", "The remaining notes are on the crystal's structure and ground state.", "The magnetic order is undecided, since the lowest states are too close to rank with confidence.", "The gap depends on the order: in r²SCAN and on the same k-points, another state, with a net moment of 13.0 μB per formula unit, has a gap that is 0.09 eV narrower.", "Without a U, the gap in r²SCAN of a compound with moments on an open d shell can be several times too narrow."]}}